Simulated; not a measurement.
{"step": "cyclo[CH2CH2CH2CH2CH2CH2]* → cyclo[CH2CH2CH2CH2CH2CH]* + H*", "face": "CsCl-type RuSi(110)", "about": "Part of a network of reactions for the thermal atomic layer deposition of RuSi on itself. The slab was cut from the crystal at rev-vdW-DF2's lattice (a = 2.931 Å), and is 6.3 Å thick, with its lowest 50% of atoms held and Ru and Si outermost. In rev-vdW-DF2 it had the lowest surface energy of 8 endings of 5 low-index faces that aren't polar, each in its smallest cell, at chemical potentials midway between those of the film's equilibria with its two neighbouring solids. In rev-vdW-DF2's tests of this slab with Cl, CO and an adatom, a finer k-mesh than the energies' moved an energy of adsorption by up to 0.03 eV (1.5%), a wider cell (where the site was the same) by 0.02 eV (1.1%), and more held layers by 0.04 eV (2.2%), where the percentages are of those energies' mean size. The film is taken to be this form of the crystal, though it may grow in another, or be amorphous.", "method": "Plane-wave PAW DFT in our DFT code. rev-vdW-DF2 made the structures and vibrations, from starts that learned potentials proposed, and r²SCAN+rVV10, optB88-vdW and RPBE are single points on those structures. optB88-vdW is close kin to rev-vdW-DF2, so their agreement shows little, and RPBE has no dispersion, so it binds large fragments too weakly. A star marks what is adsorbed. Each fragment is alone in its cell on a clean face, where a film that grows is crowded and rough. Energies are electronic, with no zero-point energy unless they say so. The slab is Ru32Si32, with its lowest 32 atoms held, in a cell of 0.97 nm² by 25 Å, with a dipole correction. Its k-mesh is 2×2 shifted for structures and 3×3 for energies, which are extrapolated from a Gaussian smearing of 0.2 eV. Each energy had a search for lower electronic states. rev-vdW-DF2's also tested for a magnet, and the other methods have spin only where it found one. Wavenumbers are with the slab held still, so by the reduced mass the stretch of a bond to one of its atoms is too low, by up to about half where that atom is much the lighter. Reactants and products are each at their lowest found, and apart, from runs that aren't among those timed here. Free molecules and solids were relaxed in rev-vdW-DF2 too, in cells and meshes of their own, and each method has one cutoff for them and the slab. Atoms count as bonded within 1.22 times the sum of their covalent radii plus 0.1 Å, and hollows of different stacking aren't told apart.", "search": "The learned potential PET-MAD began 18 scans and 40 guesses with the bonds half made, and refined the lowest, which it also tried at 24 other places. Another learned potential climbed from 32 copies of the lowest tops. DFT tried 3 of the lowest paths, and a lower one may exist. Moves between sites and conformers are taken to be faster than the step. One calculator jumped between all these structures, which is the likely cause of any warning on its trajectory's energy.", "known_errors": ["Against 15 barriers of small molecules on Ru, Rh, Ir and NiAl, derived from measurements (three are those of functionals that match molecular beams, one of them RPBE), the mean absolute error was 0.41 eV (46% of the mean size) in rev-vdW-DF2, 0.50 (55%) in r²SCAN+rVV10, 0.35 (39%) in optB88-vdW and 0.16 (18%) in RPBE. On average rev-vdW-DF2 put the 7 from the gas 0.56 eV (77%) too low, the 5 splittings on the surface 0.29 eV (31%) too low and the 3 recombinations 0.28 eV (22%) too high. In rev-vdW-DF2, 29 differences between them of over 0.2 eV (0.87 on average) were 58% off, and 86% had the right sign. So rev-vdW-DF2 missed our pass mark (0.2 eV and 25%, with differences under 50% off and 85% right in sign). RPBE met it. Trends between faces are barely tested. No measured case had a halogen, a precursor or a large ligand, or was on Mo or a silicide.", "A random 162 steps were searched again on PET-MAD alone, about three times as hard and from another seed. In rev-vdW-DF2 its top was over 0.1 eV lower (about 14% of a typical barrier) in 24, and that much higher in 11. Only 10 of the lower ones were converged saddles that lead to the products, and those were at most 0.5 eV lower.", "As a test of the program alone, VASP made r²SCAN+rVV10 single points on the same structures for 1099 steps of smaller fragments without spin. Its barriers differed from our DFT code's by a mean 0.004 eV (0.6% of their mean size), and by at most 0.03."], "outcome": "The top is a saddle that was converged on DFT's forces, with a negative curvature along its mode. DFT relaxations from its two sides gave the structures before and after it. Those could stop at 0.05 eV/Å, so either may be a shelf and no true minimum.", "top_above_the_reactants_eV": {"rev-vdW-DF2": 1.05, "r²SCAN+rVV10": 1.1, "optB88-vdW": 1.15, "RPBE": 1.3, "range": "0.25 eV, 22% of their mean size (0.10 eV without RPBE)"}, "top_above_the_free_molecule_eV": {"rev-vdW-DF2": 0.49, "r²SCAN+rVV10": 0.45, "optB88-vdW": 0.51, "RPBE": 1.68, "range": "1.23 eV, 157% of their mean size (0.06 eV without RPBE)", "signs": "agree"}, "reaction_energy_eV": {"rev-vdW-DF2": 0.53, "r²SCAN+rVV10": 0.56, "optB88-vdW": 0.51, "RPBE": 0.91, "range": "0.40 eV, 64% of their mean size (0.05 eV without RPBE)", "signs": "agree"}, "rates": {"about": "By transition-state theory, at kT/h over the highest in free energy of the top and the two sides, with no tunnelling, diffusion or count of equivalent paths. Where two fragments meet, a constant is per site, and is to be multiplied by both coverages. The adsorbate's atoms vibrate harmonically on a rigid slab, with imaginary modes and those under 50 cm⁻¹ raised to that, which understates the entropy of what is loosely bound.", "°C": [200, 300, 400], "forward": {"rev-vdW-DF2_zero_point_change_to_the_top_eV": -0.12, "rev-vdW-DF2_prefactor_over_the_top_at_300_°C_per_s": "1.6e+12", "log10_rate_constant_per_s": {"rev-vdW-DF2": [2.3, 4.0, 5.3], "r²SCAN+rVV10": [1.7, 3.6, 4.9], "optB88-vdW": [1.2, 3.2, 4.6], "RPBE": [-0.4, 1.8, 3.4], "range": [2.7, 2.2, 1.9], "range_without_RPBE": [1.1, 0.8, 0.7]}}, "backward": {"rev-vdW-DF2_zero_point_change_to_the_top_eV": 0.03, "rev-vdW-DF2_prefactor_over_the_top_at_300_°C_per_s": "1.8e+13", "log10_rate_constant_per_s": {"rev-vdW-DF2": [7.4, 8.4, 9.2], "r²SCAN+rVV10": [7.1, 8.2, 9.0], "optB88-vdW": [6.1, 7.4, 8.3], "RPBE": [8.7, 9.5, 10.1], "range": [2.6, 2.1, 1.8], "range_without_RPBE": [1.3, 1.0, 0.9]}}, "from_the_gas": {"about": "Of an ideal gas that is trapped at every collision, and then either leaves or takes this step, on 15 sites a nm².", "collisions_per_site_and_s_at_10_Pa": [8800.0, 8000.0, 7400.0], "log10_chance_per_collision": {"rev-vdW-DF2": [-7.5, -6.7, -6.1], "r²SCAN+rVV10": [-7.2, -6.4, -5.8], "optB88-vdW": [-7.8, -6.9, -6.2], "RPBE": [-20.2, -17.2, -15.0], "range": [13.0, 10.8, 9.2], "range_without_RPBE": [0.6, 0.5, 0.4]}}}, "in_rev-vdW-DF2": {"apart": {"cyclo[CH2CH2CH2CH2CH2CH2]*": "no bond to the slab", "cyclo[CH2CH2CH2CH2CH2CH]*": "C to 1 Si", "H*": "H to 1 Ru"}, "along_the_path": {"before": {"eV_against_the_top_on_the_structures_mesh": -0.97, "parting_C13–H14_Å": 1.14, "bonded": "no bond to the slab"}, "top": {"eV_against_the_top_on_the_structures_mesh": 0.0, "parting_C13–H14_Å": 1.88, "bonded": "C to 1 Ru; H to 1 Ru"}, "after": {"eV_against_the_top_on_the_structures_mesh": -0.01, "parting_C13–H14_Å": 2.09, "bonded": "C to 1 Ru; H to 1 Ru"}}, "at_the_top": {"bonds_to_the_slab_Å": {"C13–Ru(s)": [2.34], "H14–Ru(s)": [1.63]}, "own_bonds_Å": {"C1–C4": 1.53, "C4–C7": 1.53, "C7–C10": 1.53, "C10–C13": 1.53, "C1–C16": 1.53, "C13–C16": 1.53}, "bader_charge_e": -0.19, "bader_charges_e": {"C1": 0.04, "C4": 0.05, "C7": 0.04, "C10": 0.04, "C13": -0.12, "C16": 0.04}, "work_function_eV": {"clean": 5.14, "with_it": 4.53}, "d_band_centre_of_the_bonded_atoms_when_clean_eV": -1.33, "largest_move_of_a_slab_atom_Å": 0.19, "wavenumbers_cm-1": "256i 48 57 62 140 167 233 294 323 377 404 434 456 608 748 778 822 845 853 887 965 1013 1024 1047 1068 1088 1111 1111 1215 1242 1242 1270 1302 1318 1318 1333 1337 1392 1400 1424 1429 1441 1944 2854 2857 2876 2877 2890 2891 2913 2957 2959 2961 2963", "structure_Å": "C1 0.00 0.00 3.54; H2 0.35 0.86 4.13; H3 -0.52 0.44 2.66; C4 -0.99 -0.85 4.34; H5 -1.87 -0.24 4.62; H6 -0.51 -1.18 5.28; C7 -1.43 -2.08 3.54; H8 -2.03 -1.75 2.67; H9 -2.11 -2.71 4.14; C10 -0.24 -2.91 3.08; H11 0.25 -3.34 3.97; H12 -0.58 -3.77 2.47; C13 0.83 -2.11 2.33; H14 -0.46 -1.23 1.29; H15 1.73 -2.73 2.24; C16 1.20 -0.83 3.07; H17 1.78 -1.13 3.97; H18 1.88 -0.20 2.46; Ru(s) 0.41 -1.82 0.05"}}, "notes": ["In RPBE the reactant lies above the free molecule at this structure, so that method's rates here mean little.", "No barrier was sought between the gas and its adsorbed state."], "run_times": ["a search for a fragment's poses with the learned potential PET-MAD (82 atoms): 672 s on 16 vCPUs (AMD EPYC).", "a search for a step's saddles with the learned potential PET-MAD (82 atoms): 575 s on 16 vCPUs (Intel Xeon).", "rev-vdW-DF2 search for a saddle and its ends in our DFT code, with the learned potential PET-MAD choosing the steps (82 atoms): 550 s on 16 vCPUs (AMD EPYC).", "rev-vdW-DF2 relaxation of a slab in our DFT code (64 atoms): 22 s on 16 vCPUs (AMD EPYC).", "rev-vdW-DF2 single point on a slab in our DFT code, with a search for lower electronic states, 3 runs (64 to 82 atoms): 13 to 164 s each on 16 vCPUs (AMD EPYC).", "r²SCAN+rVV10 single point on a slab in our DFT code, with a search for lower electronic states, 2 runs (64 to 82 atoms): 79 to 135 s each on 16 vCPUs (AMD EPYC).", "optB88-vdW single point on a slab in our DFT code, with a search for lower electronic states, 2 runs (64 to 82 atoms): 22 to 33 s each on 16 vCPUs (AMD EPYC).", "RPBE single point on a slab in our DFT code, with a search for lower electronic states, 2 runs (64 to 82 atoms): 19 to 32 s each on 16 vCPUs (AMD EPYC).", "searches for saddles and their ends with a learned potential, and not DFT (82 atoms): 12 s on one shared H100.", "rev-vdW-DF2 force constants of an adsorbate by finite differences in our DFT code, 3 runs (82 atoms): 323 to 367 s each on 16 vCPUs (AMD EPYC)."]}